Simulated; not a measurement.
{"formula": "Hf3TiO8", "space_group": "P-1", "property": "point defect", "of": {"defect": "O vacancy", "site": ["O", "2i", 0.426, 0.6567, 0.9168]}, "method": {"name": "r²SCAN supercell at one k-point, searched from several starting structures in PBEsol, corrected for its size, and set against HSE06's band edges, with the energies of the states that are stable or nearly so from a larger supercell of 192 atoms", "program": "VASP 6.6.1, with our DFT code for the band edges and the permittivity, our DFT code for the search for higher spins, and pydefect 0.10.1 for the correction", "known_error": "Seven anion vacancies' levels were 0.6 eV from measured ones on average; formation energies were 0.5 eV off for Schottky and Frenkel pairs, nearly all in halides, and a like calculation of neutral oxygen vacancies was 0.8 eV off; those tests had no larger supercell."}, "notes": ["An element's sites are numbered in the order in which the structure lists them. In such a compound of Ti, HSE06's gap may be too wide as well as too narrow, and the levels' depths err with it. The edges' error also passes into the formation energies of charged states, and of those with a shallow or localised carrier.", "The remaining notes are on the crystal's structure and ground state.", "In a wide-gap oxide of Ti, V, Nb, Ta, Mo or W, the gap in r²SCAN is typically 0 to 15% below the measured edge of absorption, by our tests."], "caution": "Some of these results are doubtful; see the notes after them.", "structure": {"cell": {"a": 5.044, "b": 5.26, "c": 10.203, "alpha": 90.66, "beta": 90.83, "gamma": 99.17}, "sites": [["Hf", "2i", 0.2154, 0.2859, 0.4804], ["Hf", "2i", 0.2183, 0.2916, 0.9786], ["Hf", "2i", 0.2201, 0.794, 0.7704], ["Ti", "2i", 0.2484, 0.7938, 0.2731], ["O", "2i", 0.0391, 0.0346, 0.6243], ["O", "2i", 0.0505, 0.0217, 0.1219], ["O", "2i", 0.0613, 0.533, 0.6248], ["O", "2i", 0.0633, 0.5293, 0.1342], ["O", "2i", 0.4273, 0.6471, 0.407], ["O", "2i", 0.426, 0.6567, 0.9168], ["O", "2i", 0.4337, 0.137, 0.3383], ["O", "2i", 0.4449, 0.16, 0.8323]], "relaxed_in": "r²SCAN", "starting_structure": "an ordered model of a disordered alloy, made by putting other elements into a structure from the Materials Project or the Crystallography Open Database and relaxing it with the learned potential PET-OMat"}, "values": {"host_band_gap_eV": 4.59, "stable_charges": [2, 1, 0], "further_charges_may_be_stable": true, "transition_levels": [{"charges": "+2/+1", "above_valence_band_eV": 3.7, "below_conduction_band_eV": 0.89}, {"charges": "+1/0", "above_valence_band_eV": 3.98, "below_conduction_band_eV": 0.61}], "formation_energy_with_fermi_level_at_valence_band_top_eV": {"+2": -4.97, "+1": -1.27, "0": 2.7}, "formation_energy_with_fermi_level_in_mid_gap_eV": -0.39, "growth_for_these_energies": {"favours_the_defect": "most", "chemical_potentials_from_elements_at_0_K_eV": {"O": -4.0}, "in_equilibrium_with": ["the phases into which the crystal would decompose, in its place", "solid TiO₂ from the Materials Project", "solid Ti₅O₉"]}, "opposite_growth": {"chemical_potentials_from_elements_at_0_K_eV": {"O": -1.1}, "in_equilibrium_with": ["the phases into which the crystal would decompose, in its place", "O₂ gas at 1000 K and 1 bar"], "adds_to_formation_energy_eV": 2.9}, "unpaired_electrons": {"+2": 0, "+1": 1, "0": null}, "capture_of_a_carrier": {"charge_before": 1, "captures": "hole", "zero_phonon_line_eV": 3.7, "relaxation_energy_eV": null, "mean_phonon_energy_meV": null, "huang_rhys_factor": null, "classical_barrier_to_nonradiative_capture_eV": null, "emission_peak_if_radiative_eV": null, "emission_width_at_300_K_eV": null}}, "ground_state": {"method": "r²SCAN", "program": "our DFT code", "energy_above_hull_meV_per_atom": 27, "magnetic_order": "none"}, "notes_on_the_results": {"notes": ["Charges from +2 to 0 were calculated, in a supercell of 96 atoms whose images lie 10.5 Å apart. There, at one mean-value k-point, away from Γ, VASP relaxed 19 defect structures with PBEsol, and then, with r²SCAN, the best at each charge that the defect held. A relaxation stops, often at its first step in the second functional, once it is predicted to gain under 4 meV more in the first or 8 meV in the second, and that gain is counted. One that runs out of steps may have up to 50 meV left. The size correction (after Kumagai and Oba) uses a static permittivity of 18 to 30 by axis. Each of three sites of O had its own search through the charges. The numbers here are for the site O6, on which the defect costs least in r²SCAN, to within 0.1 eV, in mid-gap. Of the eight sites that O has, only three were calculated.", "Aligned by the mean electrostatic potential, HSE06's valence-band top lies 0.67 eV below r²SCAN's, and its conduction-band bottom 0.63 eV above r²SCAN's, whose gap is 3.29 eV with the supercell's settings. These values leave out spin–orbit coupling, which hardly changes the ground state's gap. Unless it is said below, a deep level stays put while those edges move, so its depth changes by that edge's shift.", "With r²SCAN, VASP also relaxed the states that are stable or nearly so in a larger supercell, of 192 atoms whose images lie 13.4 Å apart, and corrected them likewise. That changed their energies by 0.00 eV at +2, 0.00 eV at +1 and +0.01 eV at 0. The results include those changes, while the structures, the relaxation that follows a capture and any other state's energy are the first cell's. Counting from the valence-band top, the first cell alone gave (+2/+1) at 3.70 eV; (+1/0) at 3.97 eV.", "At a charge of +2, its 3 nearest Hf (at first 2.01 to 2.14 Å away) move about 0.2 Å outwards. At a charge of +1, with one unpaired electron and 63% of the atoms' spin on three Hf, its 3 nearest Hf (at first 2.01 to 2.14 Å away) move about 0.1 Å outwards. At a charge of 0, its 3 nearest Hf (at first 2.01 to 2.14 Å away) move by under 0.05 Å on average.", "These energies put the crystal 27 meV per atom above its competing phases of other formulas, which is within the functional's error, so it is taken as level with them, which narrows the chemical potentials' range or fixes them.", "Where a closed shell's last filled and first empty orbitals lay close in energy and were at least partly localised, our DFT code relaxed it in r²SCAN both without spin and as a triplet, in the first supercell. For the charge of 0, where they lay 0.31 eV apart, the triplet puts an electron into the conduction band, and so isn't counted as a state of the defect; its total energy is 0.15 eV lower than the closed shell's. With the true, wider gap the defect might hold such a triplet, so the spin at 0 is unsure in r²SCAN. The spins' order may differ in the larger supercell, where they weren't compared. No state with opposed spins and no net moment was sought.", "At a charge of +1 the defect can capture a hole from the valence-band top, which frees 3.70 eV. The energy that the atoms then give to phonons is too sensitive to the small forces that were left on the initial structure, so it isn't given, and nor is what follows from it. Any error in HSE06's gap passes into these energies. The hole is taken from its band's edge, though by this method it first traps itself in this crystal, by 0.32 eV, which would lower the zero-phonon line by as much.", "No run was made at a negative charge, since the search stops where PBEsol shows no level of the defect's own for more electrons, so such a state isn't ruled out.", "The levels on the other sites are only for information, and are from r²SCAN's energies in the first supercell, counted from HSE06's valence-band top. On O2 it costs 0.19 eV more in mid-gap, and has (+2/+1) at 3.50 eV; (+1/0) at 3.60 eV. On O1 it costs 0.32 eV more in mid-gap, and has (+2/+1) at 3.22 eV; (+1/0) at 3.54 eV. Another site is within 0.1 eV of the cheapest somewhere in the gap, and its donor and deepest levels may differ from the reported site's by over 0.25 eV, so the real crystal may have both sites' levels.", "O₂ is taken as no richer than at 1000 K and 1 bar, and all else is at 0 K. With the Fermi level less than 2.49 eV above the valence-band top its energy is below zero, so it would form until it had pushed the Fermi level back."]}, "run_times": {"this_property": ["Our DFT code, r²SCAN single point (24 atoms, 40 k-points): 21 s on 4 vCPUs (Intel Xeon 6975P-C).", "Our DFT code, HSE06 single point with band energies (24 atoms, 18 k-points, bands at 7 k-points): 2.8 min on 16 vCPUs (AMD EPYC).", "Our DFT code, r²SCAN single point with band energies (24 atoms, 72 k-points, bands at 4 k-points): 32 s on 4 vCPUs (Intel Xeon 6975P-C).", "Our DFT code, r²SCAN DFPT Γ-point phonons, permittivity and Born charges with their ground state (24 atoms, 40 k-points, further k-points of its own for the field's response): 3.3 min on 16 vCPUs (Intel Xeon).", "pydefect, finite-size charge corrections, 22 runs: 2 to 3 s each on 4 vCPUs, summing to 51 s.", "Our DFT code, r²SCAN relaxation of a supercell's atoms, to compare its spins, 2 runs (95 atoms, 1 k-point): 2.2 min (4 steps) and 11 min (spin-polarised, 6 steps) on 4 vCPUs (Intel Xeon).", "Its runs, timed or not, include those on the perfect crystal, and any on an element, but not those behind its hull of competing phases."]}}